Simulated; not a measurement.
{"formula": "Cd2UO5", "space_group": "C2/c", "property": "lattice thermal conductivity", "of": {"temperature_K": 600}, "method": {"name": "the phonons' Boltzmann equation with three-phonon, four-phonon and isotope scattering, and wave-like tunnelling between branches, on forces from r²SCAN", "program": "The DFT code, phono3py 4.13 and FourPhonon 1.3, with our own scripts for the force constants", "known_error": "In our tests near 300 K, some in PBEsol, crystals that were too anharmonic for this method or had imaginary modes came out at 0.3 to 4 times the measured value."}, "notes": ["The crystal is taken as perfectly ordered, and any mixing of its elements on one kind of site, as in a solid solution, would usually lower the conductivity, and greatly if their masses differ widely.", "Wavevectors q are in the reciprocal axes of the conventional cell.", "The vibrations are calculated without spin–orbit coupling, which can shift them with such heavy atoms.", "The remaining notes are on the crystal's structure and ground state.", "Where empty 5f levels set the gap, that in r²SCAN can be far narrower than a hybrid functional's, and we haven't tested it against measurement.", "With spin–orbit coupling a gap in r²SCAN is usually too narrow, so it needn't be nearer the real one than the gap without."], "caution": "Some of these results are doubtful; see the notes after them.", "structure": {"cell": {"a": 11.642, "b": 5.368, "c": 8.045, "beta": 111.25}, "sites": [["Cd", "8f", 0.1503, 0.4813, 0.2776], ["U", "4a", 0, 0, 0], ["O", "4e", 0, 0.1943, 0.25], ["O", "8f", 0.0906, 0.2954, 0.9681], ["O", "8f", 0.1656, 0.1723, 0.6377]], "relaxed_in": "r²SCAN", "starting_structure": "a calculated one from the Materials Project"}, "values": {"conductivity_W_per_m_K": null}, "ground_state": {"method": "r²SCAN", "program": "dft", "energy_above_hull_meV_per_atom": 22, "magnetic_order": "none"}, "notes_on_the_results": {"notes": ["The conductivity isn't settled, since at 600 K the calculated widths of its phonons are on average 12.6% of their frequencies, and we trust this perturbation theory only up to 8%. The fitted force constants give no imaginary phonon.", "The solution itself came to 1.02 W/(m K), as a mean over directions. That and the figures below may be far off, and count as no values. In our tests, crystals that were too anharmonic mostly came out at 0.4 to 0.9 times their measured conductivities, but CuI at 4 times. The force constants were fitted to the forces in 86 randomly displaced supercells, with Born charges found by perturbation theory with r²SCAN.", "By direction, the solution came to 1.18 W/(m K) along a, 1.05 along b and 0.85 along c, and its principal values are 0.83, 1.05 and 1.18. The lowest lies 7° from the normal to a and b.", "The heat capacity is 2.68 MJ/(m³ K). In displacements as large as classical thermal motion's, the cubic forces are 24% of the harmonic ones. The strongest bonds set that figure, which says little of a loosely held atom. Over all the modes, most of which carry little heat, the phonons' widths are on average 12.6% of their frequencies. Four-phonon collisions make 31% of the scattering of those that carry the heat.", "Half of the heat is carried by phonons below 60 cm⁻¹, and nine tenths below 556, in a spectrum that reaches 731. Half is carried by free paths of over 0.97 nm, in modes that hold 3.1% of the heat capacity. Half is carried by phonons that are faster than 1.7 km/s, and half by those that live longer than 0.72 ps. These medians follow whichever modes still carry the heat, so more scattering can raise them.", "By frequency, in steps of 100 cm⁻¹ from zero, the shares of the heat are 61, 10, 4, 2, 6, 11 and 5%. By branch, counted from the lowest at each wavevector, the first 6 carry 13, 24, 5, 7, 2 and 1%, and the other 42 together 47%.", "These are the 8 modes with the largest shares of the heat on this mesh of 450 wavevectors, each with its number of equivalent wavevectors, its frequency, speed and lifetime, and their joint share: branch 2 at q = (0, 0, 1/5), ×2, 17 cm⁻¹, 2.5 km/s, 23 ps, 5.3%; branch 1 at q = (1/5, 0, 0), ×2, 9 cm⁻¹, 1.7 km/s, 40 ps, 3.0%; branch 2 at q = (1/5, 0, 0), ×2, 12 cm⁻¹, 1.8 km/s, 34 ps, 2.8%; branch 2 at q = (0, 1/9, 0), ×2, 13 cm⁻¹, 1.9 km/s, 18 ps, 1.9%; branch 2 at q = (1/5, 1/9, −1/5), ×4, 20 cm⁻¹, 1.9 km/s, 7.3 ps, 1.6%; branch 2 at q = (1/5, 0, −1/5), ×2, 15 cm⁻¹, 2.4 km/s, 7.7 ps, 1.5%; branch 4 at q = (1/5, 0, −1/5), ×2, 39 cm⁻¹, 4.0 km/s, 2.5 ps, 1.5%; branch 2 at q = (1/5, 1/9, 0), ×4, 18 cm⁻¹, 1.9 km/s, 6.6 ps, 1.2%. The modes nearest Γ also stand for the longer waves that the mesh misses, so their shares, and those of the lowest frequencies, depend on the mesh. The four-phonon rates are sampled at random, so the lifetime and share of a mode that is scattered mostly that way can be far off.", "It would be 24% higher without four-phonon scattering, the same with one isotope of each element, and the same by relaxation times, which treat every collision as resisting the flow. Tunnelling between modes gives 55% of it, or 0.56 W/(m K), which is left out of the shares of the heat above. Our own correction for the longest sound waves, which phono3py's mesh samples poorly, gives 5% of the conductivity. In grains of 100 nm, whose walls scatter every phonon, it is 0.98 W/(m K), or 96% as much. That includes 0.56 W/(m K) of tunnelling, which was calculated again with the walls' scattering added to the modes' widths. Of the heat in those grains, tunnelling aside, half is carried below 74 cm⁻¹ and nine tenths below 562, and the lowest three branches carry 38%. With tunnelling, the conductivity within such a grain is 1.11 W/(m K) along a, 1.03 along b and 0.83 along c. Tunnelling isn't calculated again for the mean values without four-phonon scattering and with one isotope of each element, but is held at 0.56 W/(m K).", "By the fitted force constants, the lowest optical mode at Γ is 31 cm⁻¹, with 86% of its kinetic energy on Cd and 14% on O; and the lowest mode of the waves that double the cell, at the zone-boundary point q = (1, 0, 0), is 33 cm⁻¹, moving the atoms mostly along c, with 56% of its kinetic energy on Cd and 36% on U. Under 40 cm⁻¹ the fit can be off by tens of cm⁻¹, and can hide a weak instability. A mode can be low because its atoms are heavy, so these shares needn't show which atom is held most loosely.", "At 600 K its phonons are strongly damped. Heat then also shifts their frequencies, which is left out, and can change the value by a third or more.", "A separate calculation of its harmonic spectrum, by frozen waves, found no imaginary mode at its own wavevectors."]}, "run_times": {"this_property": ["Drawing of randomly displaced supercells: 2 s on 4 vCPUs (Intel Xeon).", "r²SCAN single point, 88 runs: from 37 s (48 atoms, 2×2×2 k-mesh) to 8.3 min (80 atoms, 2×2×2 k-mesh) on 4 vCPUs, summing to 2.8 h.", "r²SCAN single point, 2 runs (80 atoms): 37 s (4 k-points) and 63 s (2×2×2 k-mesh) on 16 vCPUs (AMD EPYC).", "r²SCAN DFPT permittivity and Born charges with their ground state (16 atoms, 72 k-points, 288-point k-mesh for the field's response in a reduced basis): 14 min on 4 vCPUs (Intel Xeon 6975P-C).", "phono3py and FourPhonon, phonon Boltzmann transport with three-phonon scattering and randomly sampled four-phonon processes, after a fit of force constants to given forces (16 atoms, 450 three-phonon q-points): 6.2 min on 16 vCPUs (AMD EPYC).", "Together these used 14 vCPU-hours."]}}